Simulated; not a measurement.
{"film": "amorphous In–Zn oxide (In:Zn = 1:5)", "defect": "an oxygen vacancy", "method": "Plane-wave PAW DFT in VASP 6.6.1, with the potentials In_d, Ga_d_GW, Zn, O and H, at 450 eV, in a periodic amorphous cell of about 72 metal atoms, made self-consistent at the one k-point (¼, ¼, ¼). Each run begins with a rough one in PBEsol, which in a charged cell gives a BRMIX warning, as it starts from neutral atoms. Every run is a single point at a structure that r²SCAN relaxed in our DFT code, in a cell that a learned potential had quenched. A defect's structure is a minimum from a search about one site. It needn't be the lowest there, nor its charge the stable one. The cell has one defect for about 100 O, and a uniform background cancels any charge. Its O are matched to the perfect film's by the least movement, which also names any vacant site, and a distance from the defect is from the nearest of that site and its H. r²SCAN and LAK are meta-GGAs, and HSE06 is a screened hybrid. A shift is a core electron's binding energy, as XPS sees it, less its element's mean in the perfect cell. An initial-state shift has no hole, and is that of the depth of r²SCAN's 1s level, for the metals too. A shift with the hole comes from the cost in total energy of taking an electron from one atom's O 1s, In 3d, Ga 2p or Zn 2p shell and out of the cell, while the valence electrons relax, without spin, and the atoms and the other core electrons are held. That cost less the 1s level's depth is set against its mean over eight O, or two atoms of that metal, drawn at random from the perfect cell, and the difference is added to the initial-state shift. A defect's cell is aligned with the perfect one on the levels of the half of the atoms that lie furthest from the defect. The atoms described are any hydroxyl's O, the nearest metal to any H on metal and, where electrons are trapped, the nearby metal or pair of metals whose spheres gain most s electrons in r²SCAN. Beside an H, those must also match the metals that hold the electrons in our DFT code. If that leaves no O or no metal, the most changed one is added, which is that within 4 Å whose 1s level the defect moves most, up or down. In, Ga and Zn count as bonded to O within 2.65, 2.35 and 2.5 Å, and to H within 2.45, 2.2 and 2.25, and H to O within 1.3.", "film's_making": "The film is modelled by 6 cubic, periodic and stoichiometric cells of 150 atoms, with no surface and no hydrogen of their own. A learned potential cooled each from a melt, at 30 K/ps from 1,900 to 700 K, at no pressure. Most compositions were cooled more slowly, but those like this one then tend to crystallise. 2 more of this film's cells were dropped for beginning to crystallise. r²SCAN relaxed the cells to zero pressure, though a cube keeps a shear stress of about 1 GPa, and aged them: it put a vacancy (neutral, and +2) or a proton at each O, or a hydride beside each metal atom, relaxed, undid that and relaxed again, and kept any form that was over 0.04 eV lower with no O–O or metal–metal bond. A wider search can still find lower ones. A sputtered or ALD film isn't made so, and its structure may differ.", "known_errors": "An initial-state shift can have the wrong sign beside a defect: in our first 450 or so defects, r²SCAN's hole added 0.4 to 1.0 eV at a hydroxyl, and took 0.3 to 1.0 eV from a metal with trapped electrons, 0.2 ± 0.1 from a hydride's metal and 0.1 ± 0.2 from an O beside a vacancy. Beside a charged defect that was alone, with no free carriers, the shifts would be roughly 0.2 eV higher for each positive charge and lower for each negative one, which can be 100% of them, and that isn't added. The few drawn atoms leave the zero of the shifts with a hole unsure by about 0.04 eV, or 8% of a shift of 0.5 eV. In five defects' cells, a cutoff of 600 eV or four k-points moved r²SCAN's shifts by at most 0.01 eV, or 2% of their mean size. Between gases, such shifts were within about 5% of those of PySCF with all electrons, though each metal had only two or three gases. No larger cell was tried, and no second code has repeated a film.", "lab_check": "Against hydroxyls' measured O 1s shifts in eight crystalline hydroxides and oxyhydroxides, r²SCAN's were 14% (0.16 eV) off on average, mostly too small, which passes our bar of 25%. LAK's and HSE06's were 12% off. In amorphous InGaZnO₄, ZnGa₂O₄ and ZnAl₂O₄, seven separations of O 1s from a metal's line, less the same in that metal's own oxide, were 92% (0.23 eV) off in r²SCAN, which misses that bar, though the sources themselves scatter by 0.1 to 0.3 eV. The shifts of metal–metal bonds in GaSe and InSe had the right sign and were 33% too small, but are too few for a test. No shift at a vacancy or a hydride was checked.", "series": "XPS shifts: oxygen vacancies in amorphous In–Zn oxide (In:Zn = 1:5)", "cell": {"name": "cell 2, site 79", "atoms_with_no_defect": "In12 Zn60 O78", "side_Å": 12.24, "film's_density_g/cm³": 5.92}, "charge": "0", "metals_about_the_vacant_site_in_the_perfect_film": "InZn4", "atoms_within_4_Å_of_the_defect_or_described_below,_by_their_numbers_in_this_cell,_xyz_in_Å": "the vacant site: 0.00 0.00 0.00; Zn 38: -1.17 0.68 -0.97; Zn 63: -0.69 -1.05 1.11; O 94: 0.58 0.21 -1.78; In 2: 0.70 1.11 1.87; Zn 59: 0.35 -1.78 -1.43; Zn 13: 2.03 0.89 -0.87; O 141: -0.58 -2.68 0.06; O 127: 1.70 2.37 0.36; O 109: 0.44 -0.83 2.79; O 84: -2.63 -0.62 -1.34; O 116: -2.38 -0.61 1.95; O 120: -1.10 2.57 -1.67; Zn 42: -2.65 1.29 1.50; O 102: 3.39 0.08 0.13; O 135: -1.05 2.19 2.44; O 125: 2.13 -2.47 -1.25; Zn 70: 0.49 3.41 -0.87; Zn 60: 3.17 -1.79 0.30; Zn 27: -2.56 -2.57 -0.50; O 80: -0.63 -1.83 -3.12; Zn 53: 0.31 -0.25 -3.66; Zn 55: 1.11 -3.71 0.74", "about_this_form": ["In r²SCAN this form's highest filled level lies over the conduction edge or within 0.3 eV of it, so in a larger cell the band may take its electrons."], "atoms": [{"line": "O 1s of atom 94", "is": "the most changed O within 4 Å", "neighbours_(and_how_many_O_each_metal_has)": "Zn at 1.84 Å (3 O), Zn at 1.96 Å (4 O), Zn at 1.99 Å (3 O), Zn at 2.03 Å (4 O)", "from_the_defect_Å": 1.88, "in_the_perfect_film": "Zn at 1.84 Å (4 O), Zn at 1.96 Å (4 O), Zn at 2.00 Å (5 O), In at 2.54 Å (5 O)", "moved_from_there_Å": 1.48, "initial-state_shift_in_r²SCAN_eV": 0.24, "of_which_the_change_from_the_perfect_film_eV": 0.52, "shift_with_the_hole_eV": {"r²SCAN": 0.18, "LAK": 0.13, "HSE06": 0.12}}, {"line": "In 3d of atom 2", "is": "a metal with a share of the trapped electrons", "neighbours": "O at 2.13, 2.14, 2.17 and 2.20 Å; nearest metal Zn at 2.68 Å", "from_the_defect_Å": 2.29, "in_the_perfect_film": "O at 2.11, 2.11, 2.12, 2.17 and 2.29 Å; nearest metal Zn at 2.87 Å", "moved_from_there_Å": 0.07, "s_electrons_gained_in_r²SCAN": 0.07, "initial-state_shift_in_r²SCAN_eV": 0.38, "of_which_the_change_from_the_perfect_film_eV": 0.01, "shift_with_the_hole_eV": {"r²SCAN": -0.31, "LAK": -0.32, "HSE06": -0.4}}, {"line": "Zn 2p of atom 63", "is": "a metal with a share of the trapped electrons", "neighbours": "O at 1.94, 1.94 and 2.03 Å; nearest metal In at 2.68 Å", "from_the_defect_Å": 1.68, "in_the_perfect_film": "O at 1.91, 1.92, 1.99 and 2.12 Å; nearest metal Zn at 2.68 Å", "moved_from_there_Å": 0.47, "s_electrons_gained_in_r²SCAN": 0.05, "initial-state_shift_in_r²SCAN_eV": 0.79, "of_which_the_change_from_the_perfect_film_eV": 0.54, "shift_with_the_hole_eV": {"r²SCAN": -0.05, "LAK": -0.18, "HSE06": -0.15}}], "other_atoms_within_4_Å": {"columns": "the atom (and its neighbours), its distance from the defect in Å, its initial-state shift in r²SCAN, and the change in that from the perfect film, in eV", "rows": ["Zn 38 (3 O) 1.66 0.86 -0.17", "Zn 59 (4 O) 2.31 0.08 0.04", "Zn 13 (3 O, was 4 O) 2.38 0.74 0.50", "O 141 (Zn4) 2.74 0.45 0.20", "O 127 (InZn3) 2.94 0.24 0.04", "O 109 (InZn3) 2.94 -0.01 -0.30", "O 84 (Zn4) 3.02 -0.01 -0.11", "O 116 (Zn4) 3.14 -0.22 -0.07", "O 120 (InZn3) 3.26 0.52 -0.27", "Zn 42 (4 O) 3.31 0.28 -0.05", "O 102 (Zn4) 3.39 -0.06 0.09", "O 135 (InZn3) 3.44 0.33 -0.25", "O 125 (InZn2, was InZn3) 3.49 0.02 0.03", "Zn 70 (4 O) 3.55 -0.01 -0.03", "Zn 60 (4 O) 3.65 -0.04 -0.09", "Zn 27 (4 O) 3.66 0.10 0.02", "O 80 (Zn4) 3.68 -0.33 -0.15", "Zn 53 (4 O) 3.68 -0.19 0.10", "Zn 55 (4 O, was 5 O) 3.94 0.24 0.16"]}, "initial-state_shifts_in_r²SCAN_of_the_cell's_77_O": {"mean_change_from_the_perfect_film_of_the_11_within_4_Å_eV": -0.02, "greatest_eV": {"here": 0.53, "at_the_same_sites_in_the_perfect_film": 0.79}, "number_over_+0.8_eV": {"here": 0, "at_the_same_sites_in_the_perfect_film": 0}}, "mean_seconds_for_one_hole_on_16_vCPUs,_with_the_last_two_starting_from_r²SCAN's_orbitals": {"the start in PBEsol": 144, "r²SCAN": 243, "LAK": 302, "HSE06": 1744}, "run_times": ["r²SCAN ground state, with core levels and field gradients, in VASP, 2 runs (149 to 150 atoms): 310 to 463 s each on 16 vCPUs (AMD EPYC, Intel Xeon).", "single points with a core hole in r²SCAN, then LAK, then HSE06, in VASP, 3 runs (149 atoms): 1,961 to 2,833 s each on 16 vCPUs (AMD EPYC).", "LAK ground state, with core levels and field gradients, in VASP (149 atoms): 549 s on 16 vCPUs (AMD EPYC).", "HSE06 ground state, with core levels and field gradients, in VASP (149 atoms): 3,189 s on 16 vCPUs (AMD EPYC)."]}